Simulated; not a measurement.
{"step": "CH3C(CH)CH2* → CH3C(CH)CH* + H*", "face": "Mo(110)", "about": "Part of a network of reactions for the thermal atomic layer deposition of Mo on itself. The slab was cut from the crystal at rev-vdW-DF2's lattice (a = 3.149 Å), and is 6.7 Å thick, with its lowest 50% of atoms held. In rev-vdW-DF2's tests of this slab with Cl, CO and an adatom, a finer k-mesh than the energies' moved an energy of adsorption by up to 0.03 eV (1.5%), a wider cell (where the site was the same) by 0.02 eV (0.8%), and more held layers by 0.02 eV (0.9%), where the percentages are of those energies' mean size. ", "method": "Plane-wave PAW DFT in our DFT code. rev-vdW-DF2 made the structures and vibrations, from starts that learned potentials proposed, and r²SCAN+rVV10, optB88-vdW and RPBE are single points on those structures. optB88-vdW is close kin to rev-vdW-DF2, so their agreement shows little, and RPBE has no dispersion, so it binds large fragments too weakly. A star marks what is adsorbed. Each fragment is alone in its cell on a clean face, where a film that grows is crowded and rough. Energies are electronic, with no zero-point energy unless they say so. The slab is Mo64, with its lowest 32 atoms held, in a cell of 1.12 nm² by 25 Å, with a dipole correction. Its k-mesh is 2×2 shifted for structures and 3×3 for energies, which are extrapolated from a Gaussian smearing of 0.2 eV. Each energy had a search for lower electronic states. rev-vdW-DF2's also tested for a magnet, and the other methods have spin only where it found one. Wavenumbers are with the slab held still, so by the reduced mass the stretch of a bond to one of its atoms is too low, by up to about half where that atom is much the lighter. Reactants and products are each at their lowest found, and apart, from runs that aren't among those timed here. Atoms count as bonded within 1.22 times the sum of their covalent radii plus 0.1 Å, and hollows of different stacking aren't told apart.", "search": "The learned potential PET-MAD began 18 scans and 40 guesses with the bonds half made, and refined the lowest, which it also tried at 24 other places. Another learned potential climbed from 32 copies of the lowest tops. DFT tried 3 of the lowest paths, and a lower one may exist. Moves between sites and conformers are taken to be faster than the step. One calculator jumped between all these structures, which is the likely cause of any warning on its trajectory's energy.", "known_errors": ["Against 15 barriers of small molecules on Ru, Rh, Ir and NiAl, derived from measurements (three are those of functionals that match molecular beams, one of them RPBE), the mean absolute error was 0.41 eV (46% of the mean size) in rev-vdW-DF2, 0.50 (55%) in r²SCAN+rVV10, 0.35 (39%) in optB88-vdW and 0.16 (18%) in RPBE. On average rev-vdW-DF2 put the 7 from the gas 0.56 eV (77%) too low, the 5 splittings on the surface 0.29 eV (31%) too low and the 3 recombinations 0.28 eV (22%) too high. In rev-vdW-DF2, 29 differences between them of over 0.2 eV (0.87 on average) were 58% off, and 86% had the right sign. So rev-vdW-DF2 missed our pass mark (0.2 eV and 25%, with differences under 50% off and 85% right in sign). RPBE met it. Trends between faces are barely tested. No measured case had a halogen, a precursor or a large ligand, or was on Mo or a silicide.", "A random 162 steps were searched again on PET-MAD alone, about three times as hard and from another seed. In rev-vdW-DF2 its top was over 0.1 eV lower (about 14% of a typical barrier) in 24, and that much higher in 11. Only 10 of the lower ones were converged saddles that lead to the products, and those were at most 0.5 eV lower.", "As a test of the program alone, VASP made r²SCAN+rVV10 single points on the same structures for 1099 steps of smaller fragments without spin. Its barriers differed from our DFT code's by a mean 0.004 eV (0.6% of their mean size), and by at most 0.03."], "outcome": "The top is a saddle that was converged on DFT's forces, with a negative curvature along its mode. DFT relaxations from its two sides gave the structures before and after it. Those could stop at 0.05 eV/Å, so either may be a shelf and no true minimum.", "top_above_the_reactants_eV": {"rev-vdW-DF2": 0.4, "r²SCAN+rVV10": 0.42, "optB88-vdW": 0.43, "RPBE": 0.4, "range": "0.03 eV, 7% of their mean size (0.03 eV without RPBE)"}, "reaction_energy_eV": {"rev-vdW-DF2": -0.44, "r²SCAN+rVV10": -0.51, "optB88-vdW": -0.43, "RPBE": -0.41, "range": "0.10 eV, 22% of their mean size (0.08 eV without RPBE)", "signs": "agree"}, "rates": {"about": "By transition-state theory, at kT/h over the highest in free energy of the top and the two sides, with no tunnelling, diffusion or count of equivalent paths. Where two fragments meet, a constant is per site, and is to be multiplied by both coverages. The adsorbate's atoms vibrate harmonically on a rigid slab, with imaginary modes and those under 50 cm⁻¹ raised to that, which understates the entropy of what is loosely bound.", "°C": [200, 300, 400], "forward": {"rev-vdW-DF2_zero_point_change_to_the_top_eV": -0.14, "rev-vdW-DF2_prefactor_over_the_top_at_300_°C_per_s": "1.5e+13", "log10_rate_constant_per_s": {"rev-vdW-DF2": [10.3, 10.9, 11.3], "r²SCAN+rVV10": [10.2, 10.8, 11.2], "optB88-vdW": [10.0, 10.6, 11.1], "RPBE": [10.4, 10.9, 11.3], "range": [0.4, 0.3, 0.2], "range_without_RPBE": [0.3, 0.3, 0.2]}}, "backward": {"rev-vdW-DF2_zero_point_change_to_the_top_eV": -0.01, "rev-vdW-DF2_prefactor_over_the_top_at_300_°C_per_s": "9.5e+12", "log10_rate_constant_per_s": {"rev-vdW-DF2": [4.0, 5.6, 6.8], "r²SCAN+rVV10": [3.2, 4.9, 6.2], "optB88-vdW": [3.9, 5.5, 6.7], "RPBE": [4.5, 6.0, 7.1], "range": [1.3, 1.1, 0.9], "range_without_RPBE": [0.8, 0.7, 0.6]}}}, "in_rev-vdW-DF2": {"apart": {"CH3C(CH)CH2*": "C to 3 Mo; H to 1 Mo (×2); C to 1 Mo; C to 2 Mo", "CH3C(CH)CH*": "C to 3 Mo (×2); C to 1 Mo", "H*": "H to 3 Mo"}, "along_the_path": {"before": {"eV_against_the_top_on_the_structures_mesh": -0.35, "parting_C4–H5_Å": 1.15, "bonded": "C to 3 Mo; H to 1 Mo (×2); C to 1 Mo; C to 2 Mo"}, "top": {"eV_against_the_top_on_the_structures_mesh": 0.0, "parting_C4–H5_Å": 1.54, "bonded": "C to 3 Mo; H to 1 Mo (×2); C to 1 Mo; C to 2 Mo"}, "after": {"eV_against_the_top_on_the_structures_mesh": -0.66, "parting_C4–H5_Å": 2.57, "bonded": "C to 3 Mo (×2); C to 1 Mo; H to 3 Mo"}}, "at_the_top": {"bonds_to_the_slab_Å": {"C1–Mo(s)": [2.17, 2.27, 2.29], "H2–Mo(s)": [2.12], "C3–Mo(s)": [2.32], "C4–Mo(s)": [2.17, 2.33], "H5–Mo(s)": [1.85]}, "own_bonds_Å": {"C1–C3": 1.44, "C3–C4": 1.43, "C3–C7": 1.51}, "bader_charge_e": -1.25, "bader_charges_e": {"C1": -0.66, "C3": -0.09, "C4": -0.44, "C7": 0.03}, "work_function_eV": {"clean": 4.84, "with_it": 4.34}, "d_band_centre_of_the_bonded_atoms_when_clean_eV": -0.21, "largest_move_of_a_slab_atom_Å": 0.17, "wavenumbers_cm-1": "1070i 105 138 167 219 260 347 353 458 553 573 619 687 827 868 985 1002 1067 1153 1275 1329 1352 1428 1429 1517 2557 2928 2958 2989 3024", "structure_Å": "C1 0.00 0.00 1.53; H2 -0.09 -1.01 2.06; C3 0.84 0.88 2.31; C4 1.03 2.23 1.87; H5 -0.38 2.78 1.59; H6 1.64 2.84 2.55; C7 1.50 0.38 3.57; H8 1.81 -0.67 3.47; H9 2.38 0.98 3.83; H10 0.79 0.44 4.41; Mo(s) -0.26 -1.72 0.06; Mo(s) -1.31 0.81 0.00; Mo(s) 1.62 0.79 0.13; Mo(s) 0.53 3.35 0.08"}}, "run_times": ["a search for a fragment's poses with the learned potential PET-MAD (74 atoms): 117 s on 16 vCPUs (AMD EPYC).", "a search for a step's saddles with the learned potential PET-MAD (74 atoms): 532 s on 16 vCPUs (AMD EPYC).", "rev-vdW-DF2 search for a saddle and its ends in our DFT code, with the learned potential PET-MAD choosing the steps (74 atoms): 584 s on 16 vCPUs (AMD EPYC).", "rev-vdW-DF2 relaxation of a slab in our DFT code (64 atoms): 29 s on 16 vCPUs (AMD EPYC).", "rev-vdW-DF2 single point on a slab in our DFT code, with a search for lower electronic states, 3 runs (64 to 74 atoms): 20 to 291 s each on 16 vCPUs (AMD EPYC).", "r²SCAN+rVV10 single point on a slab in our DFT code, with a search for lower electronic states, 2 runs (64 to 74 atoms): 142 to 166 s each on 16 vCPUs (AMD EPYC).", "optB88-vdW single point on a slab in our DFT code, with a search for lower electronic states, 2 runs (64 to 74 atoms): 41 to 48 s each on 16 vCPUs (AMD EPYC).", "RPBE single point on a slab in our DFT code, with a search for lower electronic states, 2 runs (64 to 74 atoms): 45 to 47 s each on 16 vCPUs (AMD EPYC).", "searches for saddles and their ends with a learned potential, and not DFT (74 atoms): 13 s on one shared H100.", "rev-vdW-DF2 force constants of an adsorbate by finite differences in our DFT code, 2 runs (74 atoms): 391 to 433 s each on 16 vCPUs (AMD EPYC)."]}